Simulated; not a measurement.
{"material": "amorphous SiO₂/largely crystalline HfO₂ with an oxide layer of 75% Lu and 25% Dy", "family": "dipole layers between amorphous silica and largely crystalline hafnia", "design": {"dopant": "Dy", "codopant": "Lu", "share": 75}, "added_cations_1e14_per_cm2": {"Dy": 1.81, "Lu": 5.44}, "method": "Learned potentials made this structure. NEP89 quenched the two films, and PET-MAD relaxed them, and then, with every mass set to 25 u, melted the middle of the stack at 5000 K, held it at 3200 K for 4.5 ps, cooled it to 1400 K in 9 ps and then to 100 K, and relaxed it. r²SCAN in our DFT code at 500 eV (PAW, Γ point, dipole correction) then relaxed it for up to 12 steps, towards 0.12 eV/Å. Atoms tagged 0 stayed where the potentials put them, and those tagged 2 moved as one body. The undoped stacks' and crystalline oxides' values were calculated beforehand in our DFT code, with the same PAW files. A threshold shift is the vacuum step of a blank, which is the same stack with a layer of HfO₂, less this stack's. The learned potential is poor for open 4f shells, so it melted Y in place of Dy, and only the DFT relaxation tells the two apart. There Dy is trivalent, with its 4f electrons held in the core, so their levels are left out of the gap.", "check_against_measurements": "This method missed its check: for six elements, differences between mean shifts were 0.32 V off, where 0.25 was allowed and predicting no change gives 0.44. That supports a large change's direction, and not its size. The other quantities are unchecked. Measured with Dy alone, in other stacks: about −0.25 V from a 1 nm cap, of which an unknown share reached the interface (Van Elshocht et al., Journal of Vacuum Science and Technology B 27, 209, 2009). No measured shift was compared for Lu.", "limits": "There is no silicon channel, gate metal or fixed charge, and the layer was put at the interface by hand. The potentials have no explicit long-range electrostatics. PET-MAD's energies favour large dipoles more than r²SCAN's do, so it probably exaggerates differences between layers. The slab's free faces can set its gap. The melt's height is fixed by an assumed volume for each oxide, which the added thickness mostly repeats.", "note": "This is one small glass. Its step scatters from glass to glass by 0.6 to 1.2 V, depending on the layer, so only the mean of many is a prediction. A state's shares are as our DFT code divides it among the atoms, and another division would give other shares.", "caution": "Some of these results are doubtful; see the notes after them.", "zero_of_the_shifts": "The blank only adds HfO₂ to HfO₂, which should shift nothing, yet its vacuum step lies 0.26 ± 0.05 V from that of the stack with no layer, for an unknown cause. So the zero of these shifts is unsure by about that much, and those from the blank were mostly more negative than the measured ones.", "threshold_shift_of_all_cells_V": {"mean": -0.384, "standard_error": 0.072, "cells": 127, "mean_from_the_stack_with_no_layer": -0.117}, "r2SCAN": {"vacuum_step_hafnia_less_silica_eV": -1.515, "slab_gap_eV": 3.852, "highest_filled_state_shares": {"O": 0.91, "Si": 0.03, "Hf": 0.0, "Lu": 0.05, "Dy": 0.0}, "lowest_empty_state_shares": {"O": 0.42, "Si": 0.0, "Hf": 0.58, "Lu": 0.0, "Dy": 0.0}, "threshold_shift_V": 0.499, "largest_force_left_eV_per_angstrom": 0.043, "dopants": {"Dy": {"effective_coordination_number": 5.71, "oxygen_bond_angstrom": 2.264, "share_of_its_oxygens_on_Si": 0.08, "share_of_its_oxygens_on_Hf": 0.92}, "Lu": {"effective_coordination_number": 5.35, "oxygen_bond_angstrom": 2.219, "share_of_its_oxygens_on_Si": 0.57, "share_of_its_oxygens_on_Hf": 0.46}}, "Si_O_Si_bridges": 42, "oxygens_on_one_Si": 12, "O_O_bonds": 0}, "structure_from_the_learned_potentials": {"cell_angstrom": [10.5, 10.5, 29.0], "elements": "O Si O O O Si Si Si Si O O Si O O O O Si O O O O O O Si O Si O O O O O Si O O O O Si O O Si O O Si O Si Si O O O Si Si Si Si O Si Si O Si O O O Si Si O O O O O O O O O O Hf O O O Hf Hf Hf O O O Hf O O O O Hf Hf Hf Hf O Hf Hf O O O O O Hf Hf O O O Hf Hf Hf O O O O O O O Hf O O O O O O O Hf O O Hf Hf Hf O O Hf O O O O Hf O O O O O O Hf O O Lu O Lu O O Lu Dy Lu O Lu O O O O Dy O O Lu", "tags": "10011101111111000001100011010111011110101011100001010001110100000111000122221112212121111111212211222121222122221112111221121212211122112211221211111111111111111111", "positions_angstrom": [[7.572, 8.369, 10.729], [4.524, 10.298, 5.842], [1.972, 4.996, 6.388], [3.274, 10.356, 9.922], [5.906, 4.998, 12.894], [4.983, 3.763, 12.306], [3.104, 3.962, 6.958], [8.281, 9.101, 14.168], [6.146, 9.06, 10.881], [1.086, 8.917, 9.89], [7.881, 6.64, 12.616], [2.122, 9.674, 10.883], [4.557, 3.972, 10.757], [7.32, 2.429, 10.101], [4.598, 0.019, 7.48], [3.506, 0.895, 5.179], [0.924, 6.164, 6.853], [7.426, 4.479, 6.235], [9.435, 8.549, 8.552], [3.832, 6.664, 13.397], [6.314, 0.131, 11.244], [1.912, 10.171, 6.783], [0.801, 6.593, 8.422], [9.848, 1.529, 6.186], [2.727, 8.528, 11.846], [8.693, 7.703, 11.674], [3.828, 8.836, 5.618], [8.347, 4.154, 13.372], [4.62, 3.964, 6.291], [3.737, 3.588, 13.306], [3.641, 6.362, 10.605], [0.08, 7.757, 9.36], [3.237, 8.404, 8.136], [8.633, 6.056, 19.375], [5.897, 2.433, 12.302], [1.353, 5.621, 15.238], [8.446, 1.515, 14.178], [7.57, 10.186, 7.435], [10.182, 3.232, 10.54], [2.565, 8.672, 6.662], [8.345, 1.423, 12.468], [9.697, 3.078, 6.593], [7.498, 5.067, 12.416], [5.271, 8.133, 11.943], [3.794, 7.326, 11.917], [2.15, 1.126, 6.062], [9.974, 0.565, 7.499], [9.91, 5.659, 6.469], [6.497, 2.114, 6.822], [3.362, 4.83, 10.044], [7.138, 0.727, 6.252], [6.962, 1.585, 11.453], [8.919, 4.444, 6.941], [8.658, 4.427, 8.559], [4.135, 9.626, 8.765], [7.38, 3.971, 9.476], [5.427, 8.97, 9.453], [0.644, 4.038, 11.548], [6.092, 4.233, 8.437], [1.481, 0.373, 11.751], [2.488, 2.455, 6.958], [8.942, 10.105, 8.317], [6.124, 3.7, 6.894], [1.508, 7.546, 6.179], [8.492, 1.073, 5.407], [9.851, 7.161, 10.695], [8.959, 0.24, 9.8], [0.211, 5.28, 12.445], [3.309, 4.565, 8.423], [6.03, 0.002, 5.306], [0.724, 1.404, 5.329], [7.419, 4.885, 10.801], [3.541, 2.66, 22.003], [5.291, 3.777, 22.285], [0.044, 5.187, 21.803], [5.284, 5.148, 23.754], [1.346, 5.924, 19.277], [7.176, 9.677, 19.444], [6.463, 5.862, 19.693], [7.044, 1.194, 23.394], [7.042, 10.437, 21.812], [2.489, 7.657, 17.124], [1.79, 10.398, 23.766], [2.129, 2.41, 17.323], [7.038, 7.911, 21.995], [5.298, 9.306, 20.246], [1.448, 8.632, 20.187], [9.685, 5.428, 16.885], [5.516, 0.313, 15.226], [4.06, 0.423, 19.728], [8.923, 4.166, 18.311], [0.261, 1.963, 19.938], [3.529, 5.188, 21.803], [5.949, 2.659, 18.171], [8.795, 3.776, 22.288], [8.788, 5.15, 23.755], [7.944, 9.811, 17.592], [5.293, 4.103, 20.12], [8.796, 10.398, 23.764], [5.292, 10.398, 23.768], [5.289, 9.028, 22.295], [3.278, 4.632, 19.472], [3.538, 10.436, 21.811], [2.364, 2.947, 15.444], [0.044, 2.661, 22.005], [3.535, 6.439, 23.388], [1.792, 3.778, 22.291], [10.496, 7.205, 19.985], [0.043, 10.438, 21.807], [0.037, 7.912, 21.998], [5.295, 2.341, 23.814], [1.784, 7.591, 23.818], [9.127, 3.346, 20.136], [3.825, 2.685, 18.619], [0.239, 2.927, 18.013], [3.542, 1.191, 23.394], [6.856, 4.665, 18.158], [6.562, 7.73, 18.578], [6.975, 1.62, 14.732], [1.794, 2.34, 23.821], [5.289, 7.588, 23.816], [9.149, 8.794, 12.802], [8.994, 10.48, 14.729], [7.036, 6.441, 23.384], [7.962, 2.482, 17.638], [7.034, 5.187, 21.799], [1.165, 6.128, 17.194], [8.789, 9.029, 22.291], [0.043, 1.189, 23.395], [9.954, 0.49, 18.957], [3.746, 9.689, 18.248], [4.456, 7.751, 17.489], [7.045, 2.662, 22.0], [8.785, 7.59, 23.815], [8.777, 8.722, 20.202], [6.024, 1.069, 19.364], [1.787, 9.029, 22.291], [3.537, 7.911, 22.004], [10.457, 7.824, 17.987], [1.185, 0.724, 16.723], [1.788, 5.149, 23.765], [8.792, 2.341, 23.821], [2.064, 0.975, 19.396], [0.037, 6.442, 23.388], [4.83, 6.33, 15.991], [2.009, 4.317, 10.71], [5.701, 7.501, 14.356], [6.718, 9.462, 13.887], [10.281, 4.349, 14.282], [2.626, 4.637, 17.474], [5.238, 8.9, 15.975], [2.492, 1.813, 13.649], [1.48, 9.575, 18.202], [9.394, 0.988, 16.974], [4.498, 6.319, 19.058], [3.329, 5.037, 14.99], [0.824, 2.881, 12.78], [4.002, 0.491, 14.114], [5.195, 1.665, 16.683], [9.563, 2.357, 14.973], [8.4, 7.538, 17.316], [1.764, 3.51, 20.248], [8.15, 7.83, 15.174], [10.123, 1.293, 11.132]]}, "structure_after_r2SCAN": {"cell_angstrom": [10.5, 10.5, 29.0], "elements": "O Si O O O Si Si Si Si O O Si O O O O Si O O O O O O Si O Si O O O O O Si O O O O Si O O Si O O Si O Si Si O O O Si Si Si Si O Si Si O Si O O O Si Si O O O O O O O O O O Hf O O O Hf Hf Hf O O O Hf O O O O Hf Hf Hf Hf O Hf Hf O O O O O Hf Hf O O O Hf Hf Hf O O O O O O O Hf O O O O O O O Hf O O Hf Hf Hf O O Hf O O O O Hf O O O O O O Hf O O Lu O Lu O O Lu Dy Lu O Lu O O O O Dy O O Lu", "tags": "10011101111111000001100011010111011110101011100001010001110100000111000122221112212121111111212211222121222122221112111221121212211122112211221211111111111111111111", "positions_angstrom": [[7.552, 8.251, 10.662], [4.524, 10.298, 5.842], [1.972, 4.996, 6.388], [3.275, 10.334, 9.934], [5.894, 4.904, 12.867], [5.005, 3.674, 12.206], [3.104, 3.962, 6.958], [8.274, 8.963, 13.984], [6.148, 8.98, 10.82], [1.052, 8.913, 9.882], [7.841, 6.536, 12.542], [2.12, 9.619, 10.865], [4.54, 3.971, 10.696], [7.325, 2.347, 9.938], [4.598, 0.019, 7.48], [3.506, 0.895, 5.179], [0.924, 6.164, 6.853], [7.426, 4.479, 6.235], [9.435, 8.549, 8.552], [3.805, 6.521, 13.256], [6.308, 0.055, 11.151], [1.912, 10.171, 6.783], [0.801, 6.593, 8.422], [9.848, 1.529, 6.186], [2.687, 8.467, 11.827], [8.682, 7.568, 11.582], [3.828, 8.836, 5.618], [8.296, 4.025, 13.368], [4.62, 3.964, 6.291], [3.758, 3.418, 13.178], [3.612, 6.378, 10.487], [0.068, 7.738, 9.338], [3.237, 8.404, 8.136], [8.582, 5.8, 18.987], [5.948, 2.38, 12.132], [1.401, 5.511, 14.96], [8.404, 1.398, 13.996], [7.57, 10.186, 7.435], [10.186, 3.219, 10.353], [2.565, 8.672, 6.662], [8.362, 1.359, 12.304], [9.697, 3.078, 6.593], [7.492, 4.952, 12.393], [5.238, 8.053, 11.856], [3.758, 7.27, 11.834], [2.15, 1.126, 6.062], [9.974, 0.565, 7.499], [9.91, 5.659, 6.469], [6.497, 2.114, 6.822], [3.34, 4.833, 10.017], [7.138, 0.727, 6.252], [6.99, 1.498, 11.287], [8.919, 4.444, 6.941], [8.658, 4.427, 8.559], [4.135, 9.626, 8.765], [7.383, 3.919, 9.43], [5.423, 8.917, 9.395], [0.576, 4.021, 11.426], [6.092, 4.233, 8.437], [1.482, 0.322, 11.727], [2.488, 2.455, 6.958], [8.942, 10.105, 8.317], [6.124, 3.7, 6.894], [1.508, 7.546, 6.179], [8.492, 1.073, 5.407], [9.838, 7.041, 10.606], [8.898, 0.206, 9.8], [0.046, 5.198, 12.35], [3.309, 4.565, 8.423], [6.03, 0.002, 5.306], [0.724, 1.404, 5.329], [7.413, 4.762, 10.793], [3.442, 2.387, 21.626], [5.192, 3.504, 21.908], [-0.054, 4.914, 21.426], [5.186, 4.874, 23.376], [1.299, 5.666, 18.97], [7.069, 9.455, 19.121], [6.388, 5.603, 19.329], [6.945, 0.92, 23.017], [6.943, 10.164, 21.435], [2.463, 7.434, 16.869], [1.691, 10.124, 23.389], [2.035, 2.15, 17.009], [6.94, 7.638, 21.618], [5.182, 9.064, 19.872], [1.379, 8.36, 19.836], [9.689, 5.122, 16.501], [5.456, 0.123, 14.946], [3.954, 0.228, 19.368], [8.848, 3.905, 17.942], [0.169, 1.688, 19.597], [3.431, 4.914, 21.426], [5.863, 2.444, 17.848], [8.696, 3.502, 21.91], [8.689, 4.877, 23.377], [7.841, 9.575, 17.276], [5.231, 3.822, 19.744], [8.698, 10.125, 23.387], [5.193, 10.125, 23.39], [5.19, 8.755, 21.917], [3.201, 4.382, 19.137], [3.44, 10.163, 21.433], [2.172, 2.789, 15.167], [-0.055, 2.387, 21.628], [3.436, 6.166, 23.011], [1.693, 3.505, 21.914], [10.421, 6.929, 19.645], [-0.056, 10.165, 21.429], [-0.061, 7.639, 21.621], [5.196, 2.067, 23.437], [1.685, 7.318, 23.441], [9.015, 3.094, 19.776], [3.725, 2.385, 18.332], [0.141, 2.652, 17.688], [3.444, 0.918, 23.017], [6.783, 4.433, 17.786], [6.478, 7.487, 18.274], [6.925, 1.446, 14.518], [1.695, 2.067, 23.444], [5.191, 7.315, 23.439], [9.201, 8.656, 12.671], [8.957, 10.348, 14.54], [6.938, 6.168, 23.006], [7.862, 2.22, 17.335], [6.935, 4.913, 21.422], [1.135, 5.92, 16.892], [8.691, 8.755, 21.913], [-0.055, 0.916, 23.017], [9.865, 0.205, 18.646], [3.661, 9.525, 17.875], [4.429, 7.566, 17.224], [6.947, 2.388, 21.623], [8.686, 7.317, 23.438], [8.678, 8.44, 19.831], [5.94, 0.827, 19.003], [1.689, 8.755, 21.914], [3.438, 7.638, 21.627], [10.411, 7.56, 17.658], [1.119, 0.476, 16.401], [1.689, 4.875, 23.388], [8.694, 2.068, 23.444], [1.949, 0.711, 19.077], [-0.061, 6.169, 23.011], [4.866, 6.146, 15.784], [1.987, 4.35, 10.7], [5.746, 7.29, 14.129], [6.727, 9.303, 13.652], [10.278, 4.195, 14.209], [2.603, 4.409, 17.154], [5.202, 8.717, 15.702], [2.455, 1.664, 13.392], [1.415, 9.316, 17.852], [9.318, 0.75, 16.684], [4.433, 6.069, 18.758], [3.352, 4.854, 14.818], [0.767, 2.807, 12.591], [3.983, 0.324, 13.794], [5.048, 1.511, 16.345], [9.527, 2.195, 14.815], [8.331, 7.339, 17.066], [1.675, 3.246, 19.881], [8.146, 7.681, 14.963], [10.172, 1.293, 11.013]]}, "notes_on_the_results": {"known_limit": "Where our DFT code holds a lanthanide's 4f shell in the core, it uses pslibrary's PAW files with an added f projector. That projector was set by agreement with VASP, so a repeat in VASP isn't wholly independent. "}, "run_times": ["melt and quench of 2 cells with the learned potential PET-MAD, 64 runs (164 atoms): 2,667 to 5,602 s each on 4 vCPUs (AMD EPYC, Intel Xeon).", "r²SCAN relaxation in our DFT code, 127 runs (164 atoms): 112 to 2,844 s each on 16 vCPUs (AMD EPYC, Intel Xeon).", "HSE06 single point in our DFT code, 4 runs (164 atoms): 563 to 2,771 s each on 16 vCPUs (AMD EPYC, Intel Xeon)."]}